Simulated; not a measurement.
{"formula": "Rb5I4Br", "space_group": "Immm", "property": "spin–orbit splittings at the band edges", "method": {"name": "r²SCAN with spin–orbit coupling", "program": "dft", "known_error": "In our tests on 11 semiconductors with no atom heavier than tellurium, r²SCAN's split-off energies were typically 5% under the measured ones (in Carrier and Wei, arXiv:cond-mat/0403409), while its gaps are usually too narrow, and its spin splittings have had only one test against measurement (Sakano et al., arXiv:1205.3005)."}, "notes": ["The bands, and so the gap, were made self-consistent with spin–orbit coupling, with no atom moved.", "The crystal has an inversion, which with time reversal keeps every level twofold, so no band's spins are split.", "The remaining notes are on the crystal's structure and ground state.", "The gap of a halide in r²SCAN+rVV10 is typically 25 to 35% too narrow, by our tests.", "With spin–orbit coupling a gap in r²SCAN+rVV10 is usually too narrow, so it needn't be nearer the real one than the gap without."], "caution": "Some of these results are doubtful; see the notes after them.", "structure": {"cell": {"a": 5.09, "b": 7.226, "c": 25.522}, "sites": [["Rb", "2a", 0, 0, 0], ["Rb", "4i", 0, 0, 0.2022], ["Rb", "4i", 0, 0, 0.4078], ["I", "4j", 0.5, 0, 0.1001], ["I", "4j", 0.5, 0, 0.3043], ["Br", "2d", 0.5, 0, 0.5]], "relaxed_in": "r²SCAN+rVV10", "starting_structure": "a calculated one from the Alexandria database"}, "values": {"r²SCAN_gap_without_the_coupling_eV": 4.51, "r²SCAN_gap_with_the_coupling_eV": 4.21, "valence_top_at": "Γ", "conduction_bottom_at": "Γ", "valence_spin_splitting_meV": 0, "valence_spin_splitting_coefficient_α_eV_Å": 0, "conduction_spin_splitting_meV": 0, "conduction_spin_splitting_coefficient_α_eV_Å": 0}, "ground_state": {"method": "r²SCAN+rVV10", "program": "dft", "energy_above_hull_meV_per_atom": 5, "magnetic_order": "none"}, "notes_on_the_results": {"notes": ["Without the coupling, the valence edge at Γ has three levels within 77 meV. With it, the second pair of levels there lies 55 meV lower than the first, and the third 221 meV lower. The closest fit to one threefold level has a split-off energy of 184 meV. That doesn't count as a value, since without the coupling another level lies only 116 meV beyond them, and may be among those pairs.", "Without the coupling, the conduction edge isn't a threefold level that lies clear of the other bands, so it gets no split-off energy."]}, "run_times": {"this_property": ["r²SCAN single point, 2 runs (10 atoms): 7 s (25 k-points) and 12 s (80 k-points) on 4 vCPUs (Intel Xeon).", "r²SCAN single point with band energies, 2 runs (10 atoms, 25 k-points): 9 s (bands at 4 k-points) and 21 s (bands at 36 k-points) on 4 vCPUs (Intel Xeon).", "r²SCAN+SOC single point with band energies (10 atoms, 25 k-points, with a search for the band edges over many further k-points): 10 s on 16 vCPUs (AMD EPYC).", "Together these used 5.9 vCPU-minutes."]}}